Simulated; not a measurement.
{"fragment": "TiHN", "formula": "TiHN", "face": "TiN(100)", "about": "Part of a network of reactions for the thermal atomic layer deposition of TiN on itself. The slab was cut from the crystal at rev-vdW-DF2's lattice (a = 4.230 Å), and is 6.4 Å thick, with its lowest 50% of atoms held and N and Ti outermost. In rev-vdW-DF2 it had the lowest surface energy of 6 endings with the film's own formula, of 6 low-index faces that aren't polar, each in its smallest cell. In rev-vdW-DF2's tests of this slab with Cl, CO and an adatom, a finer k-mesh than the energies' moved an energy of adsorption by up to 0.03 eV (1.4%), a wider cell (where the site was the same) by 0.010 eV (0.5%), and more held layers by 0.12 eV (6.2%), where the percentages are of those energies' mean size. Its low work function can bring the program's warning of density in the vacuum, but 7.5 Å more vacuum moved the energies of NH₃, NH₂ and Br by under 0.001 eV (0.1% of their binding). Vibrations are taken on a rigid slab, so by the reduced mass the stretch of a bond to one of its N, other than H's, can be a quarter or more too low.", "method": "Plane-wave PAW DFT. rev-vdW-DF2 made the structures and vibrations, from starts that learned potentials proposed, and r²SCAN+rVV10, optB88-vdW and RPBE are single points on those structures. optB88-vdW is close kin to rev-vdW-DF2, so their agreement shows little, and RPBE has no dispersion, so it binds large fragments too weakly. A star marks what is adsorbed. Each fragment is alone in its cell on a clean face, where a film that grows is crowded and rough. Energies are electronic, with no zero-point energy unless they say so. The slab is Ti48N48, with its lowest 48 atoms held, in a cell of 1.07 nm² by 22.5 Å, with a dipole correction. Its k-mesh is 2×2 shifted for structures and 3×3 for energies, which are extrapolated from a Gaussian smearing of 0.2 eV. Each energy had a search for lower electronic states. rev-vdW-DF2's also tested for a magnet, and the other methods have spin only where it found one. Free molecules and solids were relaxed in rev-vdW-DF2 too, in cells and meshes of their own, and each method has one cutoff for them and the slab. Atoms count as bonded within 1.22 times the sum of their covalent radii plus 0.1 Å, and hollows of different stacking aren't told apart. Wavenumbers are with the slab held still, so by the reduced mass the stretch of a bond to one of its atoms is too low, by up to about half where that atom is much the lighter.", "search": "The learned potential PET-MAD relaxed 40 starts, which were made by docking it at random sites. It then tried 16 changes to the lowest. Another learned potential relaxed 96 more starts. DFT relaxed 3 of the proposed structures.", "known_errors": ["Against 9 binding energies of H, O and small molecules on Ru, Rh and Ir, derived from measurements, the mean absolute error was 0.33 eV (29% of the mean size) in rev-vdW-DF2, 0.49 (43%) in r²SCAN+rVV10, 0.33 (29%) in optB88-vdW and 0.29 (25%) in RPBE. In rev-vdW-DF2, all of them were too strong. RPBE's error is mostly that of NH₃ and two alkanes, which it binds too weakly or not at all. In rev-vdW-DF2, 7 differences between them of over 0.2 eV (0.61 on average) were 25% off, and 100% had the right sign. So rev-vdW-DF2 missed our pass mark (0.2 eV and 25%, with differences under 50% off and 85% right in sign). Trends between faces are barely tested. No measured case had a halogen, a precursor or a large ligand, or was on Mo or a compound.", "In all 26 whole reactions that were checked against tabulated enthalpies (of metal halides, carbonyls and RuO₄), all four methods put the way from the gaseous precursor to the film too far uphill, by a mean 1.6 to 1.9 eV a molecule (47% to 57% of the mean size). Their spread doesn't show this error, and how it's shared among the steps is unknown.", "A random 75 early fragments were searched again, about three times as hard and from another seed. In rev-vdW-DF2 that found a state over 0.1 eV lower (3% of a mean formation energy) in 6 of them, by at most 0.8 eV. The larger ones among them had had about 50 to 65 starts on PET-MAD, where later ones have 112."], "formation_energy_eV": {"reaction": "Ti(solid) + NH3(g) → TiHN* + H2(g)", "rev-vdW-DF2": 0.25, "r²SCAN+rVV10": 0.18, "optB88-vdW": 0.04, "RPBE": 0.8, "range": "0.76 eV, 239% of their mean size (0.21 eV without RPBE)", "signs": "agree"}, "in_rev-vdW-DF2": {"bonded": "Ti to 1 N and 4 Ti; H to 1 Ti; N to 1 Ti", "bonds_to_the_slab_Å": {"Ti1–N(s)": [1.95], "Ti1–Ti(s)": [2.75, 2.94, 3.11, 3.18], "H2–Ti(s)": [1.95], "N3–Ti(s)": [1.92]}, "own_bonds_Å": {"Ti1–H2": 1.83, "Ti1–N3": 1.71}, "bader_charge_e": -0.33, "bader_charges_e": {"Ti1": 1.41, "H2": -0.55, "N3": -1.19}, "work_function_eV": {"clean": 3.17, "with_it": 3.4}, "d_band_centre_of_the_bonded_atoms_when_clean_eV": 0.79, "largest_move_of_a_slab_atom_Å": 0.31, "wavenumbers_cm-1": "126 175 213 303 529 588 840 1019 1347", "poses_and_their_eV_above_it_on_the_structures_mesh": [["Ti to 1 N and 4 Ti; H to 1 Ti; N to 1 Ti", 0.0], ["Ti to 1 N and 4 Ti; H to 1 Ti; N to 1 Ti", 0.2], ["Ti to 2 N and 2 Ti; H to 1 Ti; N to 1 Ti", 1.14]], "structure_Å": "Ti1 0.00 0.00 1.99; H2 1.73 0.57 1.87; N3 0.20 -1.70 2.04; Ti(s) 0.29 -2.02 0.14; Ti(s) -0.58 2.29 -0.14; Ti(s) 2.03 0.58 -0.06; Ti(s) -2.28 -0.28 -0.10; N(s) -0.12 0.15 0.05"}, "run_times": ["a search for a fragment's poses with the learned potential PET-MAD (99 atoms): 145 s on 16 vCPUs (Intel Xeon).", "relaxations with a learned potential, and not DFT (99 atoms): 8 s on one shared H100.", "rev-vdW-DF2 relaxation of a slab, 4 runs (96 to 99 atoms): 72 to 219 s each on 16 vCPUs (AMD EPYC, Intel Xeon).", "rev-vdW-DF2 single point on a slab, with a search for lower electronic states, 3 runs (96 to 99 atoms): 50 to 560 s each on 16 vCPUs (AMD EPYC, Intel Xeon).", "r²SCAN+rVV10 single point on a slab, with a search for lower electronic states, 2 runs (96 to 99 atoms): 131 to 836 s each on 16 vCPUs (AMD EPYC, Intel Xeon).", "optB88-vdW single point on a slab, with a search for lower electronic states, 2 runs (96 to 99 atoms): 52 to 105 s each on 16 vCPUs (AMD EPYC, Intel Xeon).", "RPBE single point on a slab, with a search for lower electronic states, 2 runs (96 to 99 atoms): 47 to 92 s each on 16 vCPUs (Intel Xeon).", "rev-vdW-DF2 force constants of an adsorbate by finite differences in the DFT code (99 atoms): 262 s on 16 vCPUs (AMD EPYC)."]}